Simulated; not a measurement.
{"formula": "La2Mg4CuAu", "space_group": "Amm2", "property": "optical response and colour of a metal", "method": {"name": "r²SCAN", "program": "dft", "known_error": "In our tests on 21 metals, its reflectance near 633 nm missed the measured one by 4 percentage points in the median, but by 19 to 28 in copper, TiN and AuAl₂, and in an earlier test by 38 in VN."}, "notes": ["The spectrum is that of independent particles, without local fields or spin–orbit coupling. The free electrons' damping isn't calculated, but taken as 0.1 eV. The transitions between bands are smeared by 0.1 eV, and their lifetimes, which would smooth peaks and dips, are left out.", "A reflectance is a flat surface's at normal incidence, and the colour is that of its mirror reflection in daylight. They and ε are means over polarisations. The film is free-standing and has that mean ε, and the sunlight is AM1.5G. The sphere is far smaller than the wavelength, and a value for a range is a mean over photon energy.", "r²SCAN misplaces the f levels of La, so the transitions from or to them are unreliable.", "The lowest plasmon is taken as the first energy at which ε₁ rises through zero with an ε₂ under 2, or under 5 if that zero is sharp. The strongest peak of energy loss can lie far higher. Over 8 eV ε₁ often grazes zero, so the plasmon can be many eV wide, and another zero could have counted. Its energy hasn't been tested against measurement."], "values": {"unscreened_plasma_energy_of_free_electrons_eV": 3.46, "least_unscreened_plasma_energy_over_polarisations_eV": 3.13, "polarisation_of_plasmon_and_onset": "along b", "lowest_plasmon_eV": 11.09, "interband_onset_eV": null, "reflectance_percent": {"450 nm": 66, "550 nm": 67, "633 nm": 67, "650 nm": 67}, "permittivity_at_633_nm": {"ε1": -12, "ε2": 23}, "interband_ε2": {"0.5 eV": 58, "0.75 eV": 46, "1 eV": 31, "1.25 eV": 30, "1.5 eV": 33, "2 eV": 22, "3 eV": 6.0, "5 eV": 5.3}, "plasmonic_quality_−ε1/ε2_at_633_nm": 0.51, "colour_CIELAB": {"L*": 86, "a*": -1, "b*": 1, "C*": 1}, "sunlight_absorbed_by_an_opaque_piece_percent": 36, "daylight_through_a_10_nm_film_percent": 23, "width_of_hyperbolic_range_eV": 0.0, "absorption_of_a_small_sphere_in_water_um2_per_um3": {"400 to 700 nm": 21, "700 to 1350 nm": 4.5}, "mean_interband_ε2_from_800_to_2500_nm": 38}, "structure": {"cell": {"a": 8.145, "b": 4.548, "c": 10.414}, "sites": [["La", "2a", 0, 0, 0], ["La", "2b", 0.5, 0, 0.1117], ["Mg", "4c", 0.1909, 0, 0.707], ["Mg", "4c", 0.3014, 0, 0.401], ["Cu", "2a", 0, 0, 0.2852], ["Au", "2b", 0.5, 0, 0.823]], "relaxed_in": "r²SCAN", "starting_structure": "a calculated one from the Open Quantum Materials Database"}, "ground_state": {"method": "r²SCAN", "program": "dft", "energy_above_hull_meV_per_atom": 3, "magnetic_order": "none"}, "notes_on_the_results": {"notes": ["The free electrons' plasma energy is 3.46 eV (3.2 along a, 4.0 along b and 3.1 along c). The plasmon is given for light polarised along b, where the crystal conducts best. That polarisation's ε₁ first rises through zero at 3.68 eV, but with an ε₂ of 4.8 that is too damped to count as a plasmon. With such a loss a zero counts only if its width is under a fifth of its energy, and this one's width is 1.46 eV. The lowest zero that is sharp, or has little loss, is the plasmon at 11.09 eV.", "Up to 8 eV, the mean ε₂ of the transitions between bands has a local peak of 6.3 at 4.4 eV. For light polarised along b, the ε₂ of the transitions between bands is already over 1 at 0.3 eV, the lowest energy that is looked at, so no onset is given. A clear window, in which it stays under 1 just above the plasmon, is looked for only where the plasmon lies under 5 eV.", "The absorption of a small sphere of it in water has no strong, clear peak between 0.5 and 5 eV, but rises to 89 μm² per μm³ by 5 eV. The sphere's plasmon needs ε₁ near −3.5 and a small ε₂.", "From 0.40 eV to 1.63 eV, ε₁ is negative for one polarisation and positive for another, and that is the widest of several such stretches. But to count as hyperbolic it has to be larger in size than ε₂ in both, and no such range is 0.05 eV wide. Within that stretch it comes nearest at 0.52 eV, where ε is −11 + 55i along a, −34 + 87i along b and 18 + 57i along c."]}, "run_times": {"this_property": ["r²SCAN single point with independent-particle optics (8 atoms, 400 k-points, 200-point k-mesh for the optics, 129 bands, k·p interpolation between the k-points): 2.1 min on 4 vCPUs (AMD EPYC)."]}}